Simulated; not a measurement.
{"formula": "Cs4PbBr6", "space_group": "R-3c", "property": "the optical frequencies, with the atoms that move in each", "method": {"name": "lattice dynamics at Γ, starting from the crystal as relaxed in HSE06", "program": "our DFT code", "run_in": "HSE06", "as_run": ["Our DFT code calculated the vibrations at Γ by perturbation theory in HSE06, for the relaxed crystal. The force constants come from a coarser k-mesh than usual, and are corrected by the change that r²SCAN shows between the two."], "in_general": "The harmonic frequencies at the zone centre of the primitive cell are calculated in the ground state's own method and magnetic order, for a metal or an insulator. They leave out the longitudinal shift, anharmonicity and the rest of the zone, so they can't show that a crystal is stable. Against 15 or more crystals' measurements, r²SCAN's and HSE06's highest frequency was typically 2 or 3% off, more if soft. Our DFT code gives the force constants, or VASP the forces on displaced atoms, from which our own scripts take them. The scripts impose the crystal's symmetry and the acoustic sum rule, and find the modes."}, "notes": ["Our DFT code calculated the vibrations at Γ by perturbation theory in HSE06, for the relaxed crystal. The force constants come from a coarser k-mesh than usual, and are corrected by the change that r²SCAN shows between the two."], "values": {"lowest_optical_vibration_at_Γ_in_cm⁻¹": 20, "highest_vibration_at_Γ_without_the_longitudinal_shift_in_cm⁻¹": 120}, "structure": {"cell": {"a": 13.979, "c": 17.482}, "sites": [["Cs", "6a", 0, 0, 0.25], ["Cs", "18e", 0.3753, 0, 0.25], ["Pb", "6b", 0, 0, 0], ["Br", "36f", 0.0286, 0.1903, 0.3989]], "relaxed_in": "HSE06", "starting_structure": "a measured one from the Crystallography Open Database"}, "notes_on_the_results": {"notes": ["Optical vibrations at Γ in cm⁻¹, each with the element that has the largest share of its kinetic energy: 20 (×2, 66% Cs), 31 (×2, 43% Br), 31 (85% Cs), 34 (53% Cs), 35 (×2, 83% Cs), 36 (39% Pb), 36 (65% Cs), 38 (×2, 60% Cs), 38 (×2, 98% Cs), 41 (63% Cs), 41 (53% Br), 42 (×2, 71% Cs), 45 (57% Cs), 45 (×2, 85% Cs), 46 (53% Cs), 47 (86% Br), 47 (72% Br), 49 (×2, 49% Br), 51 (×2, 74% Cs), 52 (×2, 82% Br), 53 (60% Cs), 53 (80% Br), 56 (×2, 73% Br), 59 (×2, 83% Br), 60 (×2, 69% Br), 63 (80% Cs), 65 (×2, 83% Br), 69 (×2, 94% Br), 72 (×2, 74% Br), 74 (×2, 82% Br), 78 (56% Br), 80 (100% Br), 80 (100% Br), 85 (×2, 52% Pb), 86 (54% Cs), 91 (39% Cs), 94 (53% Pb), 97 (×2, 100% Br), 100 (×2, 54% Br), 103 (×2, 97% Br), 118 (99% Br), 120 (100% Br). In a polar crystal these are the transverse frequencies.", "Each element's frequency in cm⁻¹, if one of its atoms moved in every primitive cell, all in step, with the other atoms held, as a root mean square over sites and directions: Cs 48, Pb 70 and Br 71. The root mean square of all the frequencies at Γ, with the three acoustic ones as zero, is 63 cm⁻¹."]}, "run_times": {"this_calculation": ["Our DFT code, HSE06 DFPT Γ-point phonons with their ground state (22 atoms, 4 k-points): 2.1 min on 32 vCPUs (Intel Xeon).", "Our DFT code, r²SCAN DFPT Γ-point phonons with their ground state, 2 runs (22 atoms): 31 s (4 k-points) and 89 s (3×3×3 k-mesh) on 16 vCPUs.", "Together these used 98 vCPU-minutes."]}}